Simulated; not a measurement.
{"material": "amorphous Sr₀.₇Si₀.₃O₀.₇₉N₀.₃₄ on GaN", "family": "amorphous insulators on GaN and silicon carbide", "design": {"channel": "GaN", "host": "Sr", "guest": "Si", "share": 0.3, "nitrogen": 0.3}, "what": "band alignment of amorphous Sr₀.₇Si₀.₃O₀.₇₉N₀.₃₄ on GaN(0001)", "method": "The line-up is the mean of 10 stacks in r²SCAN, and the insulator's edges are the median of 6 vibrating cells in dielectric-dependent PBE0. All were quenched with the learned potential PET-MAD. The channel's edges are HSE06's, with spin–orbit coupling. The code is our DFT code, but for the channel's lattice and spin–orbit shift and the permittivity, which are VASP's. The interfaces are abrupt, with no interlayer. A stack has a gap if r²SCAN gives it over 0.3 eV at its one k-point. The others are averaged in, and the barriers are unsound if they are the majority. The optical permittivity is from r²SCAN in VASP.", "check_against_measurements": {"summary": "Barriers for holes were compared with 18 photoemission values from three groups, mostly of simple oxides on GaN. A change of insulator within one group's values was 0.63 eV off, against 1.03 eV for predicting no change, but among the metal oxides alone it was hardly better than predicting no change. Barriers for electrons failed the same check (1.6 eV off, no better than no change), and oxynitrides, the interface's own dipole and the other properties are unchecked.", "properties": {"barrier for holes": {"bar": "missed, with an error in a change of 0.63 eV, where 0.5 was allowed and predicting no change gives 1.03", "least_change_taken_as_resolved": "0.65 eV"}}, "failed": {"barrier for electrons": "an error in a change of 1.63 eV, against a bar of 0.50 and 1.60 for predicting no change"}}, "known_limit": "Against 12 measured cases on GaN and SiC, ten of this method's conduction edges were within about 0.8 eV, as often high as low. MgO's was about 3 eV too low, and that of an oxide of Al and Ti 1.5 eV too high. So a change in the barrier for electrons between insulators was no better than predicting none.", "caveats": ["By our own rule, a cell is partly crystallised if its cations' strongest Bragg peak is over half a perfect crystal's. Glassy ones have 0.15 to 0.4 of it, and some lie between.", "The hybrid's gaps of these glasses can miss those of real films by about 2 eV either way. Silica's is 9.9 eV against a measured 8.9 (Afanas'ev and Stesmans, 2000), and MgO's barriers on GaN are 2.3 eV for holes and 0.1 for electrons, against a measured 1.2 and 2.8 (Supardan and colleagues, 2019)."], "percent_of_stacks_with_a_gap": 40.0, "channel_gap_ev": 3.154, "values": {"electron_barrier_ev": null, "hole_barrier_ev": null, "insulator_gap_ev": 3.951}, "standard_errors_of_sampling": {"electron_barrier_ev": 0.187, "hole_barrier_ev": 0.252, "insulator_gap_ev": 0.217}, "partly_crystallised_but_counted_with_the_rest": {"stacks": "0 of 10", "cells_of_the_glass": "0 of 6"}, "definitions": "The barrier for holes is the channel's valence edge less the insulator's, and that for electrons is the insulator's conduction edge less the channel's. By our own rule, the glass's valence edge passes over one filled level for every 20 anions, which in oxides usually puts it 0.2 to 0.7 eV under the highest, and with nitrogen can put it further. Its conduction edge passes over up to as many empty levels that are spread over fewer than ten atoms.", "notes_on_the_results": {"why_null": "Most of this design's stacks have no gap, so charge can cross their interfaces and pin the line-up. The mean barriers are left null, as are those of each stack with no gap."}, "run_times": ["r²SCAN and HSE06 on the channel's crystal in our DFT code (4 atoms): 11 s on 16 vCPUs (Intel Xeon).", "melt, quench and vibrations of the glass with PET-MAD, 6 runs (113 atoms): 2,794 to 3,001 s each on 4 vCPUs (AMD EPYC).", "r²SCAN relaxation of the glass in our DFT code, 6 runs (113 atoms): 117 to 831 s each on 16 vCPUs (AMD EPYC, Intel Xeon).", "levels of the glass in our DFT code, once with HSE06 and twice with dielectric-dependent PBE0, 6 runs (113 atoms): 263 to 908 s each on 16 vCPUs (AMD EPYC, Intel Xeon).", "melt and quench of the insulator on the channel with PET-MAD, 10 runs (289 atoms): 838 to 3,584 s each on 16 vCPUs (AMD EPYC, Intel Xeon).", "r²SCAN relaxation of the stack in our DFT code, 10 runs (379 atoms): 391 to 1,205 s each on 16 vCPUs (AMD EPYC, Intel Xeon)."]}